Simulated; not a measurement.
{"formula": "K8ThMo6O24", "space_group": "P-1", "property": "electric field gradients and quadrupole couplings", "method": {"name": "r²SCAN", "program": "dft", "known_error": "In our tests on 74 crystals, 83 quadrupole couplings of various elements lay typically 10% from the measured ones, and within 25% four times in five, though small ones can be far off."}, "notes": ["The gradients are for atoms at rest. Vzz is the tensor's principal value of largest size. A coupling is the size of eQVzz/h, for the isotope's tabulated quadrupole moment Q (Stone, IAEA, INDC(NDS)-0833, 2021). A site's number counts its element's sites in the structure's order.", "Spin–orbit coupling is left out, which can move the gradients at and beside Th. In our tests it moved some heavy elements' by next to nothing, and Bi's in Bi₂Se₃ by over half.", "We haven't compared a gradient at Th with measurement, so the known error doesn't cover it.", "The remaining notes are on the crystal's structure and ground state.", "In a wide-gap oxide of Ti, V, Nb, Ta, Mo or W, the gap in r²SCAN is typically 0 to 15% below the measured edge of absorption, by our tests."], "caution": "Some of these results are doubtful; see the notes after them.", "values": {"sites": {"K1": {"Vzz_1e21_V_per_m2": -3.08, "asymmetry": 0.14, "Vzz_axis": "towards a neighbouring O", "isotope": "39K", "quadrupole_coupling_size_MHz": 4.49, "highest_NQR_line_MHz": 2.25}, "K2": {"Vzz_1e21_V_per_m2": -2.19, "asymmetry": 0.47, "Vzz_axis": "towards a neighbouring O", "isotope": "39K", "quadrupole_coupling_size_MHz": 3.2, "highest_NQR_line_MHz": 1.66}, "K3": {"Vzz_1e21_V_per_m2": -2.65, "asymmetry": 0.15, "Vzz_axis": "along c", "isotope": "39K", "quadrupole_coupling_size_MHz": 3.87, "highest_NQR_line_MHz": 1.94}, "K4": {"Vzz_1e21_V_per_m2": -2.59, "asymmetry": 0.74, "Vzz_axis": "at 26° to its shortest bond (to O)", "isotope": "39K", "quadrupole_coupling_size_MHz": 3.78, "highest_NQR_line_MHz": 2.05}, "K5": {"Vzz_1e21_V_per_m2": 1.74, "asymmetry": 0.74, "Vzz_axis": "at 67° to its shortest bond (to O)", "isotope": "39K", "quadrupole_coupling_size_MHz": 2.53, "highest_NQR_line_MHz": 1.38}, "K6": {"Vzz_1e21_V_per_m2": -1.81, "asymmetry": 0.75, "Vzz_axis": "towards a neighbouring O", "isotope": "39K", "quadrupole_coupling_size_MHz": 2.64, "highest_NQR_line_MHz": 1.44}, "K7": {"Vzz_1e21_V_per_m2": -2.23, "asymmetry": 0.27, "Vzz_axis": "at 42° to its shortest bond (to O)", "isotope": "39K", "quadrupole_coupling_size_MHz": 3.26, "highest_NQR_line_MHz": 1.65}, "K8": {"Vzz_1e21_V_per_m2": -2.27, "asymmetry": 0.37, "Vzz_axis": "towards a neighbouring O", "isotope": "39K", "quadrupole_coupling_size_MHz": 3.32, "highest_NQR_line_MHz": 1.7}, "Th": {"Vzz_1e21_V_per_m2": 36.5, "asymmetry": 0.76, "isotope": "229Th", "quadrupole_coupling_size_MHz": 2744, "highest_NQR_line_MHz": 755}, "Mo1": {"Vzz_1e21_V_per_m2": -2.26, "asymmetry": 0.31, "isotope": "95Mo", "quadrupole_coupling_size_MHz": 1.2, "highest_NQR_line_MHz": 0.354}, "Mo2": {"Vzz_1e21_V_per_m2": 14.1, "asymmetry": 0.21, "isotope": "95Mo", "quadrupole_coupling_size_MHz": 7.48, "highest_NQR_line_MHz": 2.22}, "Mo3": {"Vzz_1e21_V_per_m2": -3.32, "asymmetry": 0.38, "isotope": "95Mo", "quadrupole_coupling_size_MHz": 1.77, "highest_NQR_line_MHz": 0.515}, "Mo4": {"Vzz_1e21_V_per_m2": 2.15, "asymmetry": 0.45, "isotope": "95Mo", "quadrupole_coupling_size_MHz": 1.15, "highest_NQR_line_MHz": 0.331}, "Mo5": {"Vzz_1e21_V_per_m2": 13.9, "asymmetry": 0.03, "isotope": "95Mo", "quadrupole_coupling_size_MHz": 7.39, "highest_NQR_line_MHz": 2.22}, "Mo6": {"Vzz_1e21_V_per_m2": -4.5, "asymmetry": 0.27, "isotope": "95Mo", "quadrupole_coupling_size_MHz": 2.39, "highest_NQR_line_MHz": 0.708}, "O1": {"Vzz_1e21_V_per_m2": -1.53, "asymmetry": 0.72, "isotope": "17O", "quadrupole_coupling_size_MHz": 0.95, "highest_NQR_line_MHz": 0.263}, "O2": {"Vzz_1e21_V_per_m2": -1.75, "asymmetry": 0.66, "isotope": "17O", "quadrupole_coupling_size_MHz": 1.08, "highest_NQR_line_MHz": 0.304}, "O3": {"Vzz_1e21_V_per_m2": -1.31, "asymmetry": 0.66, "isotope": "17O", "quadrupole_coupling_size_MHz": 0.813, "highest_NQR_line_MHz": 0.228}, "O4": {"Vzz_1e21_V_per_m2": 2.71, "asymmetry": 0.89, "isotope": "17O", "quadrupole_coupling_size_MHz": 1.68, "highest_NQR_line_MHz": 0.451}, "O5": {"Vzz_1e21_V_per_m2": -1.52, "asymmetry": 0.6, "isotope": "17O", "quadrupole_coupling_size_MHz": 0.941, "highest_NQR_line_MHz": 0.266}, "O6": {"Vzz_1e21_V_per_m2": -1.98, "asymmetry": 0.54, "isotope": "17O", "quadrupole_coupling_size_MHz": 1.23, "highest_NQR_line_MHz": 0.35}, "O7": {"Vzz_1e21_V_per_m2": 2.13, "asymmetry": 0.78, "isotope": "17O", "quadrupole_coupling_size_MHz": 1.32, "highest_NQR_line_MHz": 0.362}, "O8": {"Vzz_1e21_V_per_m2": -1.8, "asymmetry": 0.53, "isotope": "17O", "quadrupole_coupling_size_MHz": 1.11, "highest_NQR_line_MHz": 0.318}, "O9": {"Vzz_1e21_V_per_m2": -1.69, "asymmetry": 0.75, "isotope": "17O", "quadrupole_coupling_size_MHz": 1.04, "highest_NQR_line_MHz": 0.288}, "O10": {"Vzz_1e21_V_per_m2": 2.46, "asymmetry": 0.26, "isotope": "17O", "quadrupole_coupling_size_MHz": 1.52, "highest_NQR_line_MHz": 0.451}, "O11": {"Vzz_1e21_V_per_m2": -1.44, "asymmetry": 0.75, "isotope": "17O", "quadrupole_coupling_size_MHz": 0.892, "highest_NQR_line_MHz": 0.246}, "O12": {"Vzz_1e21_V_per_m2": -1.82, "asymmetry": 0.71, "isotope": "17O", "quadrupole_coupling_size_MHz": 1.13, "highest_NQR_line_MHz": 0.313}, "O13": {"Vzz_1e21_V_per_m2": -1.52, "asymmetry": 0.75, "isotope": "17O", "quadrupole_coupling_size_MHz": 0.943, "highest_NQR_line_MHz": 0.26}, "O14": {"Vzz_1e21_V_per_m2": 2.89, "asymmetry": 0.15, "isotope": "17O", "quadrupole_coupling_size_MHz": 1.79, "highest_NQR_line_MHz": 0.535}, "O15": {"Vzz_1e21_V_per_m2": -1.38, "asymmetry": 0.71, "isotope": "17O", "quadrupole_coupling_size_MHz": 0.857, "highest_NQR_line_MHz": 0.238}, "O16": {"Vzz_1e21_V_per_m2": 2.21, "asymmetry": 0.71, "isotope": "17O", "quadrupole_coupling_size_MHz": 1.37, "highest_NQR_line_MHz": 0.38}, "O17": {"Vzz_1e21_V_per_m2": 2.69, "asymmetry": 0.89, "isotope": "17O", "quadrupole_coupling_size_MHz": 1.67, "highest_NQR_line_MHz": 0.449}, "O18": {"Vzz_1e21_V_per_m2": -1.67, "asymmetry": 0.37, "isotope": "17O", "quadrupole_coupling_size_MHz": 1.03, "highest_NQR_line_MHz": 0.302}, "O19": {"Vzz_1e21_V_per_m2": -1.31, "asymmetry": 0.97, "isotope": "17O", "quadrupole_coupling_size_MHz": 0.81, "highest_NQR_line_MHz": 0.215}, "O20": {"Vzz_1e21_V_per_m2": -1.73, "asymmetry": 0.65, "isotope": "17O", "quadrupole_coupling_size_MHz": 1.07, "highest_NQR_line_MHz": 0.3}, "O21": {"Vzz_1e21_V_per_m2": -1.31, "asymmetry": 0.97, "isotope": "17O", "quadrupole_coupling_size_MHz": 0.813, "highest_NQR_line_MHz": 0.216}, "O22": {"Vzz_1e21_V_per_m2": 2.57, "asymmetry": 0.3, "isotope": "17O", "quadrupole_coupling_size_MHz": 1.59, "highest_NQR_line_MHz": 0.469}, "O23": {"Vzz_1e21_V_per_m2": -2.07, "asymmetry": 0.47, "isotope": "17O", "quadrupole_coupling_size_MHz": 1.28, "highest_NQR_line_MHz": 0.369}, "O24": {"Vzz_1e21_V_per_m2": 2.85, "asymmetry": 0.2, "isotope": "17O", "quadrupole_coupling_size_MHz": 1.77, "highest_NQR_line_MHz": 0.526}}}, "structure": {"cell": {"a": 10.254, "b": 10.264, "c": 14.49, "alpha": 75.76, "beta": 83.06, "gamma": 61.76}, "sites": [["K", "2i", 0.0053, 0.1436, 0.0447], ["K", "2i", 0.0099, 0.3458, 0.4591], ["K", "2i", 0.0202, 0.7476, 0.2471], ["K", "2i", 0.3105, 0.7046, 0.4521], ["K", "2i", 0.3241, 0.4867, 0.0496], ["K", "2i", 0.3274, 0.1804, 0.9582], ["K", "2i", 0.3319, 0.0764, 0.252], ["K", "2i", 0.3352, 0.9917, 0.5517], ["Th", "2i", 0.3057, 0.5687, 0.7495], ["Mo", "2i", -0.0014, 0.9482, 0.6483], ["Mo", "2i", 0.0015, 0.5516, 0.8543], ["Mo", "2i", 0.3258, 0.3872, 0.3436], ["Mo", "2i", 0.331, 0.8937, 0.8448], ["Mo", "2i", 0.3354, 0.2988, 0.6437], ["Mo", "2i", 0.3496, 0.7714, 0.1445], ["O", "2i", 0.003, 0.1213, 0.6045], ["O", "2i", 0.0041, 0.3757, 0.8956], ["O", "2i", 0.0386, 0.073, 0.2298], ["O", "2i", 0.0489, 0.5944, 0.7304], ["O", "2i", 0.1445, 0.0486, 0.4092], ["O", "2i", 0.1538, 0.3051, 0.1039], ["O", "2i", 0.1648, 0.5381, 0.8985], ["O", "2i", 0.1758, 0.3014, 0.611], ["O", "2i", 0.1764, 0.0252, 0.8962], ["O", "2i", 0.179, 0.793, 0.6294], ["O", "2i", 0.1942, 0.5168, 0.408], ["O", "2i", 0.2017, 0.787, 0.0851], ["O", "2i", 0.2499, 0.4279, 0.2315], ["O", "2i", 0.2969, 0.7404, 0.832], ["O", "2i", 0.3077, 0.7525, 0.266], ["O", "2i", 0.3262, 0.4826, 0.5995], ["O", "2i", 0.3421, 0.3002, 0.7672], ["O", "2i", 0.3648, 0.9895, 0.7341], ["O", "2i", 0.3538, 0.2052, 0.4019], ["O", "2i", 0.3741, 0.934, 0.1029], ["O", "2i", 0.4875, 0.8194, 0.9157], ["O", "2i", 0.4869, 0.4038, 0.8708], ["O", "2i", 0.4968, 0.1661, 0.5985], ["O", "2i", 0.5003, 0.3959, 0.3336]], "relaxed_in": "r²SCAN", "starting_structure": "a measured one from the Crystallography Open Database"}, "ground_state": {"method": "r²SCAN", "program": "dft", "energy_above_hull_meV_per_atom": 2, "magnetic_order": "none"}, "notes_on_the_results": {"notes": ["Where the asymmetry is near 1, Vzz's sign and axis say little."]}, "run_times": {"this_property": ["r²SCAN single point with electric field gradients (78 atoms, 32 k-points): 3.3 min on 16 vCPUs (Intel Xeon)."]}}